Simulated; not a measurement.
{"formula": "NaCuHfSe3", "space_group": "Pnma", "property": "orbital make-up of the electronic states", "method": {"name": "r²SCAN, with Löwdin's projections of the states", "program": "our DFT code", "known_error": "In our tests on 61 crystals, our DFT code and VASP agreed within 0.05 eV on a centre and 1 point on a share nine times in ten, but another choice of orbitals often changes a share by 10 to 60% of itself, and typically moves a centre by 0.1 eV, or by 0.3 for an early metal's d and 0.7 for a metal's p."}, "notes": ["Our DFT code projects the states on free atoms' orbitals, made orthogonal by Löwdin's method, and our own script averages over energy, so counts and shares are approximate.", "A shell's centre is the mean energy of the middle 80% of its filled states, over all its element's atoms, and its marks are the means around their 10% and 90% points. Its count includes its share of the bonds, so a formally empty shell has one too.", "Energies are from the valence-band top, and states are counted down to −12 eV, or −17 for Hf 5d and Se 4p. A shell may have gaps between its marks, so its centre is a mean and needn't be a level. Weight in a distant band can pull a mark far out, and the centre too.", "The shares of the highest filled and the lowest empty state are means over any states that are degenerate with them. Those within 0.3 eV can differ, since a flatter band nearby can outweigh that state.", "The rest of the states lies in shells that aren't named, such as most elements' outer s, or in no orbital, as between the atoms. Most metals' empty p shells aren't projected on, so their neighbours' counts and shares take in part of that weight.", "These states are calculated without spin–orbit coupling, which would split Hf 5d and Se 4p.", "The remaining notes are on the crystal's structure and ground state.", "r²SCAN puts Cu's and Ag's filled d levels too high, so such a compound's gap is typically 0.6 to 1.1 eV too narrow, and can close."], "structure": {"cell": {"a": 13.584, "b": 3.828, "c": 10.272}, "sites": [["Na", "4c", 0.2273, 0.25, 0.0441], ["Cu", "4c", 0.4928, 0.25, 0.5897], ["Hf", "4c", 0.0097, 0.25, 0.3222], ["Se", "4c", 0.1025, 0.25, 0.5636], ["Se", "4c", 0.3641, 0.25, 0.7529], ["Se", "4c", 0.3951, 0.25, 0.3803]], "relaxed_in": "r²SCAN", "starting_structure": "a measured one from the Crystallography Open Database"}, "values": {"filled_shells": {"Cu 3d": {"electrons_per_atom": 9.7, "centre_eV": -2.51, "lower_mark_eV": -4.0, "upper_mark_eV": -1.2}, "Hf 5d": {"electrons_per_atom": 2.7, "centre_eV": null, "lower_mark_eV": null, "upper_mark_eV": -1.5}, "Se 4p": {"electrons_per_atom": 4.8, "centre_eV": -3.31, "lower_mark_eV": -5.2, "upper_mark_eV": -1.2}}, "shares_within_0.3_eV_of_the_valence_band_top_percent": {"Se 4p": 53, "Cu 3d": 36, "Hf 5d": 9, "the rest": 2}, "shares_within_0.3_eV_of_the_conduction_band_bottom_percent": {"Hf 5d": 76, "Se 4p": 13, "Cu 3d": 2, "the rest": 9}, "shares_of_the_highest_filled_state_percent": {"Se 4p": 57, "Cu 3d": 34, "Hf 5d": 8, "the rest": 1}, "shares_of_the_lowest_empty_state_percent": {"Hf 5d": 75, "Se 4p": 10, "Cu 3d": 3, "the rest": 12}}, "ground_state": {"method": "r²SCAN", "program": "our DFT code", "energy_above_hull_meV_per_atom": 0, "magnetic_order": "none"}, "notes_on_the_results": {"notes": ["Part of Hf 5d lies far down, among the s bands, which pull its lower mark down to −10.9 eV, and can pull its centre too, which comes out at −3.99 eV, so neither is given as a value."]}, "run_times": {"this_property": ["Our DFT code, r²SCAN single point with density of states (24 atoms, 72 k-points, 360-point k-mesh for the density of states): 1.8 min on 16 vCPUs (AMD EPYC)."]}}